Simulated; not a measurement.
{"formula": "BaFeBP2O9", "space_group": "P-1", "property": "Bader charges", "method": {"name": "r²SCAN+U (U = 2.5 eV on Fe), with Bader's analysis of the density", "program": "our DFT code", "known_error": "In our tests on over 100 crystals, our DFT code's and VASP's mean charges of an element differed by 0.01 e in the median, and by about 0.3 e at most, in perchlorates, where our DFT code's match a calculation with all the electrons."}, "notes": ["Sites are numbered by element in the order of the structure's list, and are given only where an element's atoms differ by 0.05 e or more.", "A Bader charge is not an oxidation state: in a salt it's usually smaller, and in an alloy it also counts how the atoms share the space.", "Our own script averages the atoms' charges, and gives any maximum of the density on a bond between two like atoms of a non-metal or metalloid to those atoms.", "The remaining notes are on the crystal's structure and ground state.", "In our tests on oxides, the gap in r²SCAN with a U missed measured ones by 0.5 eV on average, and was about as often too wide as too narrow.", "r²SCAN+U can choose the wrong magnetic order, or give one to a crystal that really has none."], "structure": {"cell": {"a": 5.289, "b": 8.037, "c": 8.21, "alpha": 88.62, "beta": 87.95, "gamma": 79.77}, "sites": [["Ba", "2i", 0.2278, 0.1338, 0.3089], ["Fe", "2i", 0.2223, 0.2104, 0.8062], ["B", "2i", 0.3741, 0.5436, 0.7386], ["P", "2i", 0.2771, 0.8132, 0.9444], ["P", "2i", 0.2992, 0.705, 0.4261], ["O", "2i", 0.0051, 0.7847, 0.9908], ["O", "2i", 0.0489, 0.8115, 0.3669], ["O", "2i", 0.2127, 0.4369, 0.7937], ["O", "2i", 0.2375, 0.6637, 0.6074], ["O", "2i", 0.254, 0.9501, 0.8071], ["O", "2i", 0.3715, 0.5369, 0.3348], ["O", "2i", 0.4221, 0.8576, 0.0887], ["O", "2i", 0.4462, 0.6545, 0.865], ["O", "2i", 0.4853, 0.1896, 0.5855]], "relaxed_in": "r²SCAN+U (U = 2.5 eV on Fe)", "starting_structure": "a calculated one from the Alexandria database"}, "values": {"mean_charges_e": {"Ba": 1.7, "Fe": 2.01, "B": 2.45, "P": 3.88, "O": -1.55}, "charges_of_unlike_sites_e": {"O1": -1.53, "O2": -1.55, "O3": -1.39, "O4": -1.61, "O5": -1.54, "O6": -1.61, "O7": -1.54, "O8": -1.6, "O9": -1.55}, "mean_basin_volumes_Å3": {"Ba": 23.9, "Fe": 7.9, "B": 1.2, "P": 2.8, "O": 14.7}}, "ground_state": {"method": "r²SCAN+U", "program": "our DFT code", "energy_above_hull_meV_per_atom": 23, "magnetic_order": "antiferromagnetic"}, "run_times": {"this_property": ["Our DFT code, r²SCAN+U single point with Bader charges (56 atoms, 64 k-points, spin-polarised): 3.9 min on 16 vCPUs (AMD EPYC)."]}}